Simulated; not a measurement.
{"formula": "Cs2CaZnF6", "space_group": "P-3m1", "property": "effective masses", "method": {"name": "r²SCAN without spin–orbit coupling or phonons, as the bare bands' conductivity masses, averaged over each edge's carriers at 300 K", "program": "The DFT code and BoltzTraP2 26.3.1", "known_error": "We have no test on bands as narrow as its holes', whose masses depend strongly on the functional, and whose real carriers often hop as small polarons, while in our tests the electrons' masses of 12 semiconductors were 8% off HSE06's."}, "notes": ["A carrier's mass is the harmonic mean over directions.", "The distance to the next band is the least at one k-point, among the states within 0.1 eV of the edge.", "The remaining notes are on the crystal's structure and ground state.", "The gap of a halide in r²SCAN is typically 25 to 35% too narrow, by our tests."], "structure": {"cell": {"a": 6.372, "c": 5.748}, "sites": [["Cs", "2d", "1/3", "2/3", 0.3283], ["Ca", "1a", 0, 0, 0], ["Zn", "1b", 0, 0, 0.5], ["F", "6i", 0.1442, 0.8558, 0.723]], "relaxed_in": "r²SCAN", "starting_structure": "a calculated one from the Alexandria database"}, "values": {"electron_mass_mₑ": 0.53, "electron_masses_by_direction_mₑ": {"in the ab plane": 0.56, "along c": 0.5}, "electron_density_of_states_mass_mₑ": 0.53, "effective_density_of_conduction_states_at_300_K_per_cm3": 9.7e+18, "conduction_bottom_at": "Γ", "distance_to_the_next_conduction_band_eV": 2.05, "hole_mass_mₑ": 27, "hole_masses_by_direction_mₑ": {"in the ab plane": 23, "along c": 44}, "hole_density_of_states_mass_mₑ": 32, "effective_density_of_valence_states_at_300_K_per_cm3": 4.6e+21, "valence_top_at": "Γ", "distance_to_the_next_valence_band_eV": 0.0}, "ground_state": {"method": "r²SCAN", "program": "dft", "energy_above_hull_meV_per_atom": 84, "magnetic_order": "none"}, "notes_on_the_results": {"notes": ["Two bands meet at the valence top, to within 5 meV."]}, "run_times": {"this_property": ["r²SCAN single point with band energies, 4 runs (10 atoms, 48 k-points): from 6 s (bands at 1 k-point) to 29 s (bands at 97 k-points) on 4 vCPUs (Intel Xeon), summing to 64 s.", "r²SCAN single point with band energies, 2 runs (10 atoms, 48 k-points, bands at 320 k-points): 6 to 10 s each on 16 vCPUs (AMD EPYC).", "BoltzTraP2, band interpolation and Boltzmann transport (10 atoms, 3 bands, 164 irreducible k-points): 3 s on 4 vCPUs (AMD EPYC).", "Together these used 8.7 vCPU-minutes."]}}